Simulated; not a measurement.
{"formula": "Zr4AlC2", "space_group": "Cmcm", "property": "Bader charges", "method": {"name": "r²SCAN, with Bader's analysis of the density", "program": "our DFT code", "known_error": "In our tests on over 100 crystals, our DFT code's and VASP's mean charges of an element differed by 0.01 e in the median, and by about 0.3 e at most, in perchlorates, where our DFT code's match a calculation with all the electrons."}, "notes": ["Sites are numbered by element in the order of the structure's list, and are given only where an element's atoms differ by 0.05 e or more.", "A Bader charge is not an oxidation state: in a salt it's usually smaller, and in an alloy it also counts how the atoms share the space.", "Our own script averages the atoms' charges, and gives any maximum of the density on a bond between two like atoms of a non-metal or metalloid to those atoms.", "Electrons between the atoms, as in an electride, count as an atom's unless the density has a maximum there."], "structure": {"cell": {"a": 3.425, "b": 11.425, "c": 11.982}, "sites": [["Zr", "4a", 0, 0, 0], ["Zr", "4c", 0, 0.4199, 0.25], ["Zr", "8f", 0, 0.261, 0.6051], ["Al", "4c", 0, 0.1098, 0.25], ["C", "8f", 0, 0.3637, 0.0598]], "relaxed_in": "r²SCAN", "starting_structure": "a calculated one from the Alexandria database"}, "values": {"mean_charges_e": {"Zr": 1.45, "Al": -1.46, "C": -2.17}, "charges_of_unlike_sites_e": {"Zr1": 1.76, "Zr2": 1.07, "Zr3": 1.49}, "mean_basin_volumes_Å3": {"Zr": 15.2, "Al": 25.4, "C": 15.6}}, "ground_state": {"method": "r²SCAN", "program": "our DFT code", "energy_above_hull_meV_per_atom": 62, "magnetic_order": "none"}, "run_times": {"this_property": ["Our DFT code, r²SCAN single point with Bader charges (14 atoms, 450 k-points): 12 s on 16 vCPUs (AMD EPYC)."]}}